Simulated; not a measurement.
{"formula": "Pb2ZrTiO6", "space_group": "R3m", "property": "a dopant's or impurity's charge states, levels and formation energy", "of": {"defect": "S on O's site", "site": ["O", "9b", 0.1667, 0.8333, 0.2936]}, "series": ["Guests on O's site in Pb2ZrTiO6 (R3m)", "S on O's site in different crystals"], "results": {"r²SCAN": {"method": {"name": "r²SCAN supercell at one k-point, searched from several starting structures in PBEsol, corrected for its size, and set against HSE06's band edges, with the energies of the states that are stable or nearly so from a larger supercell of 130 atoms", "program": "VASP 6.6.1 for the supercells and the alignment of the band edges, and our DFT code for the host's permittivities, gap in HSE06 and competing phases, with our own scripts for the search, the relaxations and the size correction", "known_error": "As it's run here, against 16 measured levels of s and p elements on a site (12 in Si or Ge), this method was 0.09 eV off on average, or 7% of the gap (34% at worst), where guessing mid-gap is 31% off. That passed our mark. It gave no value for 2 more. The tests of the method as it's run here weren't blind: the calculation, and our rules for which values count, were refined after results on those cases had been seen, though nothing was fitted to them. Formation energies were checked only for 8 interstitial 3d metals in Si, and were 0.43 eV (16%) from measured ones on average, and mostly too low.", "formation_energies": "They are VASP's, all lowered by 0.15 eV, which is our DFT code's difference from it on single points at a charge of 0, each with its own elements. That is because VASP's PAW files here are lighter. At a charge of +6 the shifted energy still lies about 0.15 eV above our DFT code's."}, "values": {"host_band_gap_in_HSE06_eV": 3.88, "stable_charges": [6, 0], "further_charges_may_be_stable": true, "transition_levels": [{"charges": "+6/0", "above_valence_band_eV": 1.24, "below_conduction_band_eV": 2.63}], "formation_energy_with_fermi_level_at_valence_band_top_eV": {"+6": -5.16, "+5": -3.77, "+4": -1.88, "+3": -0.55, "+1": 1.51, "0": 2.3}, "formation_energy_with_fermi_level_in_mid_gap_eV": 2.3, "growth_for_these_energies": {"favours_the_defect": "most", "chemical_potentials_from_elements_at_0_K_eV": {"S": -0.92, "O": -2.09}, "in_equilibrium_with": ["the phases into which the crystal would decompose, in its place", "solid PbS from the Materials Project", "solid PbO from the Materials Project"]}, "capture_of_a_carrier": {"charge_before": 6, "captures": "electron", "zero_phonon_line_eV": 2.48, "relaxation_energy_eV": 0.58, "mean_phonon_energy_meV": 60, "huang_rhys_factor": 9.6, "classical_barrier_to_nonradiative_capture_eV": 1.57, "emission_peak_if_radiative_eV": 1.9, "emission_width_at_300_K_eV": 0.48}}, "bader_charges": {"method": "Bader's partition of r²SCAN's density in our DFT code, on VASP's structures and spins, in units of e. They are usually much smaller than formal charges.", "by_the_cell's_charge": {"+6": {"guest": 1.86, "atom_that_it_replaces": -1.29, "nearest_neighbours": [{"element": "O", "count": 2, "mean_charge": -1.34, "in_the_perfect_crystal": -1.31}]}, "0": {"guest": -1.11, "atom_that_it_replaces": -1.29, "nearest_neighbours": [{"element": "Zr", "count": 1, "mean_charge": 2.57, "in_the_perfect_crystal": 2.64}, {"element": "Ti", "count": 1, "mean_charge": 2.29, "in_the_perfect_crystal": 2.35}]}}}, "second_code": {"method": "Our DFT code repeated the stable states in r²SCAN as single points on VASP's structures and spins, with its own PAW files and its own energies of the elements. It then searched each for a lower electronic state, with the spin free and the atoms held. The structures, the band edges, any change in a larger supercell and any hydrogen-like estimate are taken from the first calculation, so those aren't checked.", "levels_above_valence_band": {"(+6/0)": {"VASP_eV": 1.24, "dft_eV": 1.27, "difference_as_percent_of_the_gap": 0.6}}, "formation_energy_from_the_elements_in_mid_gap": {"VASP_eV": 3.62, "dft_eV": 3.47, "difference_as_percent": -4.3}, "search_by_charge": {"+6": "It found no state more than 0.05 eV lower.", "0": "It found no state more than 0.05 eV lower."}}, "g0w0": {"method": "Our DFT code ran G₀W₀ from r²SCAN, without spin–orbit coupling, on the host's own cell, with a k-mesh of 4×4×4, and on the defect's closed shells, with the supercell's 60 sites and one k-point. A closed shell's quasiparticle gives the level with the atoms held, and our own code corrects that for the cell's size, taking its charge as a point. VASP's energy of the relaxation that follows is added where an electron leaves, and subtracted where one arrives. A level that takes several electrons at once is the mean of its steps. These levels weren't converged in the cell's size or checked against measurements, and a d or f level can depend strongly on the functional from which G₀W₀ starts.", "host's_gap_eV": 4.11, "levels": {"(+6/0)": {"r²SCAN's_level_as_percent_of_HSE06's_gap": 32, "G₀W₀'s_level_above_its_valence_band_eV": 1.24, "as_percent_of_its_gap": 30, "steps": [{"from_charge": 6, "to_charge": 5, "G₀W₀'s_level_with_the_atoms_held_eV": 2.04, "r²SCAN's_relaxation_energy_eV": 0.58, "change_in_a_larger_supercell_eV": -0.06}, {"from_charge": 4, "to_charge": 5, "G₀W₀'s_level_with_the_atoms_held_eV": -0.05, "r²SCAN's_relaxation_energy_eV": 1.45}, {"from_charge": 4, "to_charge": 3, "G₀W₀'s_level_with_the_atoms_held_eV": 2.26, "r²SCAN's_relaxation_energy_eV": 0.74, "change_in_a_larger_supercell_eV": -0.12}, {"from_charge": 2, "to_charge": 3, "G₀W₀'s_level_with_the_atoms_held_eV": 0.0, "r²SCAN's_relaxation_energy_eV": 0.74, "change_in_a_larger_supercell_eV": 0.15}, {"from_charge": 2, "to_charge": 1, "G₀W₀'s_level_with_the_atoms_held_eV": 2.47, "r²SCAN's_relaxation_energy_eV": 1.05, "change_in_a_larger_supercell_eV": -0.22}, {"from_charge": 0, "to_charge": 1, "G₀W₀'s_level_with_the_atoms_held_eV": 0.16, "r²SCAN's_relaxation_energy_eV": 0.56, "change_in_a_larger_supercell_eV": -0.03}]}}}}, "HSE06": {"method": {"name": "HSE06 supercell at one k-point, with the atoms relaxed from where r²SCAN left them after a search in PBEsol, and corrected for its size, with r²SCAN's changes of energy in a larger supercell of 130 atoms", "program": "Our DFT code, after the semilocal runs in VASP 6.6.1, with our own scripts for the search, the relaxations and the size correction", "known_error": "As it's run here, against 18 measured levels of s and p elements on a site (13 in Si or Ge), this method was 0.08 eV off on average, or 9% of the gap (36% at worst), and mostly too high, where guessing mid-gap is 32% off. That passed our mark. The tests of the method as it's run here weren't blind: the calculation, and our rules for which values count, were refined after results on those cases had been seen, though nothing was fitted to them."}, "values": {"host_band_gap_eV": 3.92, "stable_charges": [6, 0], "further_charges_may_be_stable": true, "transition_levels": [{"charges": "+6/0", "above_valence_band_eV": 1.29, "below_conduction_band_eV": 2.63}]}}, "DD-RSH-CAM": {"method": {"name": "DD-RSH-CAM supercell at one k-point, with the atoms relaxed from where r²SCAN left them after a search in PBEsol, and corrected for its size, with r²SCAN's changes of energy in a larger supercell of 130 atoms", "program": "Our DFT code, after the semilocal runs in VASP 6.6.1, with our own scripts for the search, the relaxations and the size correction", "known_error": "As it's run here, against 16 measured levels of s and p elements on a site (13 in Si or Ge), this method was 0.10 eV off on average, or 10% of the gap (42% at worst), and mostly too high, where guessing mid-gap is 31% off. That passed our mark. It gave no value for 2 more. The tests of the method as it's run here weren't blind: the calculation, and our rules for which values count, were refined after results on those cases had been seen, though nothing was fitted to them."}, "values": {"host_band_gap_eV": 4.42, "stable_charges": [6, 0], "further_charges_may_be_stable": true, "transition_levels": [{"charges": "+6/0", "above_valence_band_eV": 1.6, "below_conduction_band_eV": 2.82}]}}}, "formation_energy_from_the_elements_in_mid_gap": {"about": "The guest comes from its element at 0 K, and any atom that it replaces returns to its own, so no compound limits their chemical potentials. The Fermi level is in the middle of HSE06's gap, and each method has its own lowest charge there. The elements have r²SCAN's structures and magnetic orders in each method, but for weak moments and moves worth under 0.05 eV, and any change that r²SCAN found in a larger supercell is added in each. Unless it's noted otherwise, the r²SCAN and rev-vdW-DF2 values are VASP's, shifted by our DFT code's difference from it on single points in r²SCAN. The HSE06 value comes from the same code and supercells as its levels, with no dispersion forces. The rev-vdW-DF2 value comes from single points in VASP on r²SCAN's structures and spins, at each charge within 0.5 eV of the lowest in r²SCAN. HSE06's and rev-vdW-DF2's formation energies haven't been checked against measurements.", "r²SCAN": {"program": "VASP, shifted towards our DFT code", "charge": 0, "energy_eV": 3.47}, "HSE06": {"program": "our DFT code", "charge": 0, "energy_eV": 3.21, "by_charge_with_fermi_level_at_valence_band_top_eV": {"+6": -4.53, "0": 3.21}}, "rev-vdW-DF2": {"program": "VASP, shifted towards our DFT code", "charge": 0, "energy_eV": 3.4}, "agreement": {"on_the_sign": "they agree", "spread_eV": 0.26, "spread_as_percent_of_the_mean_size": 8}}, "explaining_quantities": {"about": "These are for the first supercell, and the charges that came out stable, except those whose energy is only an estimate. Each functional relaxes from the last one's structure, and stops once it's predicted to gain under 8 meV more (16 in r²SCAN, after its first step), so distances may be a few hundredths of an Å off its own minimum, or still the last one's. One k-point can split bonds that should be equal, by as much as 6% for a soft centre in a narrow gap, and so a splitting of that size doesn't show a real distortion. A guest's move off its site may be false too. Orbitals are Kohn–Sham ones at the supercell's one k-point, which misses the band edges, and count from that functional's own valence-band top with no correction for the cell's charge, so they aren't transition levels. The nearest atoms needn't all be bonded.", "host_band_edges_on_r²SCAN's_structure_with_the_mean_potentials_aligned": {"r²SCAN": {"valence_band_top_eV": 0.0, "conduction_band_bottom_eV": 2.99}, "HSE06": {"conduction_band_bottom_eV": 3.45}}, "host_static_permittivity_in_r²SCAN_principal_values": [30.0, 177.4, 177.4], "r²SCAN": {"moments_and_shares": "within VASP's atomic spheres", "nearest_atoms_of_the_replaced_atom_Å": {"Ti": [1.9], "Zr": [2.2]}, "by_charge": {"+6": {"nearest_atoms_Å": {"O": [1.52, 1.53]}, "guest_off_its_site_Å": 2.06, "largest_move_of_a_host_atom_Å": 0.68, "the_cell's_moment_μB": 0, "highest_filled_orbital": {"eV": -0.17, "percent_on_the_guest": 3}, "lowest_empty_orbital": {"eV": 1.44, "percent_on_the_guest": 24}}, "0": {"nearest_atoms_Å": {"Ti": [2.3], "Zr": [2.47], "Pb": [2.81, 2.85]}, "guest_off_its_site_Å": 0.21, "the_cell's_moment_μB": 0, "highest_filled_orbital": {"eV": 0.15, "percent_on_the_guest": 25}, "lowest_empty_orbital": {"eV": 3.04, "percent_on_the_guest": 0}}}}, "HSE06": {"moments_and_shares": "Hirshfeld's and Voronoi's, in our DFT code", "nearest_atoms_of_the_replaced_atom_Å": {"Ti": [1.88], "Zr": [2.22]}, "by_charge": {"+6": {"nearest_atoms_Å": {"O": [1.51, 1.51]}, "guest_off_its_site_Å": 2.09, "largest_move_of_a_host_atom_Å": 0.65, "the_cell's_moment_μB": 0, "highest_filled_orbital": {"eV": -0.06, "percent_on_the_guest": 6}, "lowest_empty_orbital": {"eV": 2.2, "percent_on_the_guest": 27}}, "0": {"nearest_atoms_Å": {"Ti": [2.31], "Zr": [2.48], "Pb": [2.78, 2.84]}, "guest_off_its_site_Å": 0.19, "largest_move_of_a_host_atom_Å": 0.47, "the_cell's_moment_μB": 0, "highest_filled_orbital": {"eV": 0.21, "percent_on_the_guest": 32}, "lowest_empty_orbital": {"eV": 4.0, "percent_on_the_guest": 1}}}}, "DD-RSH-CAM": {"moments_and_shares": "Hirshfeld's and Voronoi's, in our DFT code", "nearest_atoms_of_the_replaced_atom_Å": {"Ti": [1.88], "Zr": [2.23]}, "by_charge": {"+6": {"nearest_atoms_Å": {"O": [1.49, 1.5]}, "guest_off_its_site_Å": 2.11, "largest_move_of_a_host_atom_Å": 0.69, "the_cell's_moment_μB": 0, "highest_filled_orbital": {"eV": 0.01, "percent_on_the_guest": 7}, "lowest_empty_orbital": {"eV": 2.83, "percent_on_the_guest": 27}}, "0": {"nearest_atoms_Å": {"Ti": [2.32], "Zr": [2.49], "Pb": [2.78, 2.83]}, "guest_off_its_site_Å": 0.19, "largest_move_of_a_host_atom_Å": 0.47, "the_cell's_moment_μB": 0, "highest_filled_orbital": {"eV": 0.29, "percent_on_the_guest": 34}, "lowest_empty_orbital": {"eV": 4.68, "percent_on_the_guest": 2}}}}}, "structure": {"host": {"relaxed_in": "r²SCAN", "relaxed_by": "our DFT code", "cell": {"a": 5.734, "c": 14.243}, "sites": [["Pb", "3a", 0, 0, 0], ["Pb", "3a", 0, 0, 0.4975], ["Zr", "3a", 0, 0, 0.7297], ["Ti", "3a", 0, 0, 0.2297], ["O", "9b", 0.1667, 0.8333, 0.2936], ["O", "9b", 0.1768, 0.8232, 0.7988]], "starting_structure": "a calculated one from the Materials Project"}, "defect_in_r²SCAN": {"supercell_vectors_Å": [[5.734, -6.621, -4.748], [-2.867, 8.276, -4.748], [5.734, 6.621, 4.748]], "the_16_nearest_atoms_from_the_guest_by_charge_Å": {"+6": [["O", 0.18, -1.33, -0.72], ["O", -1.03, 0.73, -0.87], ["O", 1.71, -0.96, 1.42], ["Pb", -1.5, -0.92, 1.98], ["Pb", 2.23, 1.07, -1.0], ["Zr", -1.31, -0.95, -2.43], ["Ti", -1.34, 2.72, 0.17], ["O", -2.31, 1.59, 1.36], ["Ti", 1.84, -2.52, 0.34], ["O", 0.36, 3.08, -0.69], ["Zr", 1.88, 0.72, 2.67], ["O", 0.41, -0.1, -3.33], ["O", -2.74, -1.61, -1.09], ["O", 2.93, -1.56, -1.07], ["O", 2.89, 1.72, 1.14], ["O", 0.13, 0.06, 3.57]], "0": [["Ti", -1.67, 0.86, -1.32], ["Zr", 1.73, -1.01, 1.44], ["Pb", 1.7, -0.99, -2.01], ["Pb", -1.2, -2.57, 0.36], ["Pb", 1.62, 2.41, 0.32], ["O", -2.98, -0.04, -0.25], ["O", -0.22, 1.62, -2.51], ["O", -1.72, 2.46, -0.25], ["O", -1.52, -0.79, -2.5], ["O", 3.02, -0.27, -0.1], ["O", 0.16, -1.9, 2.4], ["O", 1.49, -2.67, -0.05], ["O", 1.74, 0.75, 2.41], ["Pb", -1.36, 0.67, 2.7], ["O", 0.08, 2.95, 2.27], ["O", -2.59, -1.78, 2.25]]}}}, "notes": {"on all the methods": ["Charges from +6 to −2 were calculated, in a supercell of 60 atoms whose images lie 10.0 Å apart. There, at one mean-value k-point, away from Γ, VASP relaxed 169 defect structures with PBEsol, and then, with r²SCAN, the best at each charge that the defect held. A relaxation stops, often at its first step in the second functional, once it is predicted to gain under 4 meV more in the first or 8 meV in the second (16 after its first step), and that gain is counted. One that runs out of steps may have up to 50 meV left. The size correction (after Kumagai and Oba) uses a static permittivity of 30 to 177 by axis. Of the structures in PBEsol, 52 began from random distortions on the reported site, at charges of +6, +5, +4, +1 and 0, and twelve of these came to no usable end. Where PBEsol left other forms near the best there, the lowest few were relaxed in r²SCAN too. Last, 14 in PBEsol began from the best structure of a nearby charge, which led to a lower state at a charge of +2. That stage, with its finds carried to nearby charges, lowered the first supercell's own state by 0.25 eV at +2. Since the first supercell's size can decide between close structures, two more of them, at a charge of +6, were relaxed in r²SCAN in a larger one too. No clearly lower state came of that. Each of two sites of O had its own search through the charges. The numbers here are for the site O1, on which the defect costs least in r²SCAN, to within 0.1 eV, in mid-gap.", "The levels on the other site are only for information, and are from r²SCAN's energies in the first supercell, counted from HSE06's valence-band top. On O2 it costs 0.18 eV more in mid-gap, and has (+6/0) at 1.31 eV.", "No charge more positive than +6 was calculated, though it may reach one, so a level may be missing, and the formation energy too high.", "At a charge of +6 it has moved so far that it is really an interstitial beside a vacancy.", "An electron that might trap itself beside it wasn't sought.", "Only the nearest neighbours are listed, so longer bonds may be left out.", "An element's sites are numbered in the order in which the structure lists them.", "Every value leaves out spin–orbit coupling, which in r²SCAN narrows the host's gap by 0.03 eV (1%).", "The host was relaxed with its symmetry kept. On a coarser k-mesh that both codes took, VASP's gap with the supercell's PAW files differs from our DFT code's in HSE06 by −0.056 eV (−1.4%), and in DD-RSH-CAM by +0.013 eV (+0.3%). The conduction-band bottom is set by our DFT code's gap, so depths below it from VASP's cells would change by as much against VASP's own.", "DD-RSH-CAM's share of exact exchange comes from the electronic permittivity in r²SCAN, and wasn't made self-consistent. Fitted to the screening in the random-phase approximation on r²SCAN's bands, its inverse range is 1.40 Å⁻¹.", "The search can still miss a lower structure. In 91 settled defects of a random sample, twelve further random starting structures at each charge that they held lowered the least energy at some Fermi level by over 0.1 eV in 11, in r²SCAN's first supercell. The median of those falls was 0.4 eV (17% of the gap), and the largest 1.9 eV. Counting unstable charges too, 27 of 424 states fell by over 0.1 eV. This record's values include no such further random structures.", "At a charge of +2, the search's last stage replaced its earlier state, for a gain of under 0.5 eV. That earlier state could still be the lower in a larger supercell or a hybrid.", "To scale any error here, 0.1 eV is 2.6% of this crystal's gap in HSE06. The tests and other runs of ours that the methods' notes cite mostly used earlier builds of the programs."], "on r²SCAN": ["Aligned by the mean electrostatic potential, HSE06's valence-band top lies 0.43 eV below r²SCAN's, and its conduction-band bottom 0.46 eV above r²SCAN's, whose gap is 2.99 eV with the supercell's settings. Unless it is said below, a deep level stays put while those edges move, so its depth changes by that edge's shift.", "With r²SCAN, VASP also relaxed the states that are stable or nearly so in a larger supercell, of 130 atoms whose images lie 12.8 Å apart, and corrected them likewise. That changed their energies by −0.20 eV at +6, −0.26 eV at +5, +0.18 eV at +4, +0.05 eV at +3, +0.20 eV at +2, −0.02 eV at +1 and −0.04 eV at 0. The results include those changes, while the structures and the relaxation that follows a capture are the first cell's. Any other charge takes the change of the nearest one that was repeated. Counting from the valence-band top, the first cell alone gave (+6/0) at 1.22 eV.", "The level (+6/0) takes more than one electron at once (negative U), and there the charge +5 lies 0.15 eV higher, +4 lies 0.80 eV higher, +3 lies 0.88 eV higher, +2 lies 0.62 eV higher and +1 lies 0.46 eV higher.", "At a charge of 0, it has 1 Ti at 2.30 Å and 1 Zr at 2.47 Å, where O had 1 Ti at 1.89 Å and 1 Zr at 2.21 Å. At a charge of +6, it has 2 O at 1.53 Å, where O had 1 Ti at 1.89 Å and 1 Zr at 2.21 Å (of which 1 Zr is now 3.35 Å away and 1 Ti is now 3.03 Å away), and lies 2.1 Å off the site.", "At a charge of +2 it or the atoms near it can rearrange, but the best such structure that was found misses being stable by 0.62 eV where it comes nearest: it has 1 Ti at 2.47 Å, 2 Pb at 2.53 to 2.90 Å, 1 Zr at 2.59 Å and 4 O at 2.90 to 3.00 Å, where O had 1 Ti at 1.89 Å, 1 Zr at 2.21 Å, 1 Pb at 2.48 Å and 4 O at 2.81 to 2.98 Å, and lies 0.9 Å off the site.", "These energies put the crystal 31 meV per atom above its competing phases of other formulas, so it is taken as level with them, which narrows the chemical potentials' range or fixes them.", "At a charge of +6 the defect can capture an electron from the conduction-band bottom, which frees 2.48 eV. The atoms then move, by 2.6 amu^½ Å in mass-weighted distance, and give 0.58 eV to phonons, so the emission peaks at 1.90 eV. Of that relaxation, 0.24 eV is the correction for the cell's size, mostly for the ions' polarisation beyond it. The motion and its forces are only those within the cell. By the forces that set off that motion, the phonons' mean energy is 60 meV, and so the Huang–Rhys factor is 9.6. That makes the band 0.44 eV wide at half its height in the cold, and 0.48 eV at 300 K. The two states' parabolas cross 1.6 eV up, which is the classical barrier to capture without light. Any error in HSE06's gap passes into these energies. This capture is at the level (+6/+5), 1.40 eV above the valence-band top and 2.48 eV below the conduction-band bottom. That isn't among the levels above, since the state at a charge of +5 misses being stable by 0.15 eV where it comes nearest. In that state, with one unpaired electron and 30% of the atoms' spin on one S, it has 2 O at 1.56 Å, where O had 1 Ti at 1.89 Å and 1 Zr at 2.21 Å (of which 1 Zr is now 3.29 Å away and 1 Ti is now 2.98 Å away), and lies 2.0 Å off the site, and 2 Pb atoms have moved 0.6 to 0.8 Å away from the defect's site. Stiff modes rule the phonons' mean energy, so the Huang–Rhys factor is a lower bound. The electron is taken from its band's edge, though by this method it first traps itself in this crystal, by 0.39 eV, which would lower the zero-phonon line by as much. In our tests of an earlier version of this method in GaN, emission peaks were 0.15 to 0.9 eV too low, or 4 to 26% of its gap.", "At a charge of +6, +5, +4 and +2 at least one starting structure didn't settle, or moved atoms too far out for this cell, and is left out. At a charge of +6 the correction for the cell's size is 1.6 eV. It takes the charge as a point, and hasn't been tested here at so high a charge, so what rests on that state is less sure than usual.", "O₂ is taken as no richer than at 1000 K and 1 bar, and all else is at 0 K. With the Fermi level less than 0.86 eV above the valence-band top its energy is below zero, so it would form until it had pushed the Fermi level back.", "The size correction reaches 1.6 eV in the first supercell, so the energy at a charge of +6 is less sure. In such a compound of Pb and Ti, HSE06's gap may be too wide as well as too narrow, and the levels' depths err with it. The edges' error also passes into the formation energies of charged states, and of those with a shallow or localised carrier.", "The chemical potentials rest on energies at 0 K in r²SCAN, by our DFT code, of the elements, the host and any competing phases, each relaxed within its symmetry and searched for lower magnetic states in small cells. Those phases were picked from lists of known and predicted crystals by earlier calculations and learned potentials' estimates, so one may have been missed. Unmeasured cells that seem to be only the host with a little of the guest weren't counted.", "The formation energy depends only on the difference between the two chemical potentials, and other pairs may give the same."], "on HSE06": ["Our DFT code then relaxed the perfect cell and eight of the defect's structures in HSE06, on the same lattice. The perfect cell's atoms moved by up to 0.04 Å, which gained 0.07 eV, and the defect's structures were given the same moves beforehand. The valence-band top and the gap of 3.92 eV are HSE06's by our DFT code for the crystal's own cell, whose atoms were relaxed likewise, but on a k-mesh and with its symmetry kept. That widened the gap by 0.04 eV.", "At each structure's end our DFT code searched for a lower electronic state, with the net spin free. The atoms were held in that search, so it can miss a state that is lower only once they have moved. For the states that count it found none more than 0.03 eV lower.", "With r²SCAN, VASP also relaxed the states that are stable or nearly so in a larger supercell, of 130 atoms whose images lie 12.8 Å apart, and corrected them likewise. That changed their energies by −0.20 eV at +6, −0.26 eV at +5, +0.18 eV at +4, +0.05 eV at +3, +0.20 eV at +2, −0.02 eV at +1 and −0.04 eV at 0. HSE06 wasn't run in that cell, and its energies at those charges are given the same changes. Any other charge takes the change of the nearest one that was repeated.", "As the Fermi level rises through the gap, the defect's charge goes from +6 to 0. (+6/0) lies 1.29 eV above the valence-band top and 2.63 eV below the conduction-band bottom. It takes more than one electron at once (negative U), and there the charge +5 lies 0.14 eV higher, +4 lies 0.91 eV higher, +3 lies 0.97 eV higher, +2 lies 0.93 eV higher and +1 lies 0.70 eV higher. No negative state was found to be stable in the gap.", "Counting from the valence-band top, the study from r²SCAN's energies, in HSE06's gap of 3.88 eV on r²SCAN's structure, has (+6/0) at 1.24 eV.", "At a charge of 0, it has 1 Ti at 2.31 Å, 1 Zr at 2.48 Å and 1 Pb at 2.78 Å, where O had 1 Ti at 1.87 Å, 1 Zr at 2.23 Å and 1 Pb at 2.45 Å. At a charge of +6, it has 2 O at 1.51 Å, where O had 1 Ti at 1.87 Å and 1 Zr at 2.23 Å (of which 1 Zr is now 3.40 Å away and 1 Ti is now 3.08 Å away), and lies 2.1 Å off the site.", "The defect's own relaxation in HSE06 gained 0.14 eV at +6, 0.12 eV at +5, 0.21 eV at +4, 0.20 eV at +3, 0.10 eV at +2, 0.10 eV at +1 and 0.06 eV at 0.", "The following capture's numbers are only for information, and aren't settled, since one of its two states isn't counted as stable. At a charge of +6 the defect can capture an electron from the conduction-band bottom, which frees 2.49 eV. The atoms then move, by 3.2 amu^½ Å in mass-weighted distance, and give 0.64 eV to phonons, so the emission peaks at 1.86 eV. Of that relaxation, 0.26 eV is the correction for the cell's size, mostly for the ions' polarisation beyond it. The motion and its forces are only those within the cell. By the forces that set off that motion, the phonons' mean energy is 65 meV, and so the Huang–Rhys factor is 9.7. That makes the band 0.48 eV wide at half its height in the cold, and 0.52 eV at 300 K. The two states' parabolas cross 1.4 eV up, which is the classical barrier to capture without light. Any error in HSE06's gap passes into these energies. This capture is at the level (+6/+5), 1.42 eV above the valence-band top and 2.49 eV below the conduction-band bottom. That isn't among the levels above, since the state at a charge of +5 misses being stable by 0.14 eV where it comes nearest. In that state, with one unpaired electron and 33% of the atoms' spin on one S, it has 2 O at 1.54 Å, where O had 1 Ti at 1.87 Å and 1 Zr at 2.23 Å (of which 1 Zr is now 3.35 Å away and 1 Ti is now 3.01 Å away), and lies 2.0 Å off the site, and 2 Pb atoms have moved 0.6 to 0.7 Å away from the defect's site.", "At a charge of +6, +5, +4 and +2 at least one starting structure didn't settle, or moved atoms too far out for this cell, and is left out. At a charge of +6 the correction for the cell's size is 0.2 eV. It takes the charge as a point, and hasn't been tested here at so high a charge, so what rests on that state is less sure than usual.", "In such a compound of Pb and Ti, HSE06's gap may be too wide as well as too narrow, and the levels' depths err with it."], "on DD-RSH-CAM": ["Our DFT code then relaxed the perfect cell and eight of the defect's structures in DD-RSH-CAM, on the same lattice. The perfect cell's atoms moved by up to 0.06 Å, which gained 0.17 eV, and the defect's structures were given the same moves beforehand. The valence-band top and the gap of 4.42 eV are DD-RSH-CAM's by our DFT code for the crystal's own cell, whose atoms were relaxed likewise, but on a k-mesh and with its symmetry kept. That widened the gap by 0.05 eV. DD-RSH-CAM's share of exact exchange falls from 100% at short range to 16% at long range, which is the inverse of the crystal's electronic permittivity, and is half way between at 0.3 Å. Where a band edge is made of d levels whose shell isn't full, DD-RSH-CAM's gap can be far too wide: by 1 to 3 eV in the monoxides from MnO to NiO (Liu et al., 2020, J. Phys.: Condens. Matter 32, 015502). In our tests it is 0.7 eV too wide in TiO₂, whose shell is empty, and in LiCoO₂, whose cobalt has no moment, it is 6.5 eV where HSE06 gives 4.2.", "At each structure's end our DFT code searched for a lower electronic state, with the net spin free. The atoms were held in that search, so it can miss a state that is lower only once they have moved. For the states that count it found none more than 0.03 eV lower.", "With r²SCAN, VASP also relaxed the states that are stable or nearly so in a larger supercell, of 130 atoms whose images lie 12.8 Å apart, and corrected them likewise. That changed their energies by −0.20 eV at +6, −0.26 eV at +5, +0.18 eV at +4, +0.05 eV at +3, +0.20 eV at +2, −0.02 eV at +1 and −0.04 eV at 0. DD-RSH-CAM wasn't run in that cell, and its energies at those charges are given the same changes. Any other charge takes the change of the nearest one that was repeated.", "As the Fermi level rises through the gap, the defect's charge goes from +6 to 0. (+6/0) lies 1.60 eV above the valence-band top and 2.82 eV below the conduction-band bottom. It takes more than one electron at once (negative U), and there the charge +5 lies 0.13 eV higher, +4 lies 1.00 eV higher, +3 lies 1.15 eV higher, +2 lies 1.13 eV higher and +1 lies 0.75 eV higher. No negative state was found to be stable in the gap.", "Counting from the valence-band top, the study from r²SCAN's energies, in HSE06's gap of 3.9 eV, has (+6/0) at 1.24 eV. That puts (+6/0) 2.63 eV below HSE06's conduction-band bottom.", "At a charge of 0, it has 1 Ti at 2.32 Å, 1 Zr at 2.49 Å and 2 Pb at 2.78 to 2.83 Å, where O had 1 Ti at 1.87 Å, 1 Zr at 2.24 Å and 2 Pb at 2.43 to 2.94 Å. At a charge of +6, it has 2 O at 1.50 Å, where O had 1 Ti at 1.87 Å and 1 Zr at 2.24 Å (of which 1 Zr is now 3.45 Å away and 1 Ti is now 3.11 Å away), and lies 2.1 Å off the site.", "The defect's own relaxation in DD-RSH-CAM gained 0.33 eV at +6, 0.29 eV at +5, 0.40 eV at +4, 0.39 eV at +3, 0.28 eV at +2, 0.25 eV at +1 and 0.12 eV at 0.", "The following capture's numbers are only for information, and aren't settled, since one of its two states isn't counted as stable. At a charge of +6 the defect can capture an electron from the conduction-band bottom, which frees 2.69 eV. The atoms then move, by 3.6 amu^½ Å in mass-weighted distance, and give 0.78 eV to phonons, so the emission peaks at 1.91 eV. Of that relaxation, 0.35 eV is the correction for the cell's size, mostly for the ions' polarisation beyond it. The motion and its forces are only those within the cell. By the forces that set off that motion, the phonons' mean energy is 67 meV, and so the Huang–Rhys factor is 12. That makes the band 0.54 eV wide at half its height in the cold, and 0.58 eV at 300 K. The two states' parabolas cross 1.2 eV up, which is the classical barrier to capture without light. Any error in DD-RSH-CAM's gap passes into these energies. This capture is at the level (+6/+5), 1.72 eV above the valence-band top and 2.69 eV below the conduction-band bottom. That isn't among the levels above, since the state at a charge of +5 misses being stable by 0.13 eV where it comes nearest. In that state, with one unpaired electron and 33% of the atoms' spin on one S, it has 2 O at 1.53 Å, where O had 1 Ti at 1.87 Å and 1 Zr at 2.24 Å (of which 1 Zr is now 3.41 Å away and 1 Ti is now 3.02 Å away), and lies 2.0 Å off the site, and 3 Pb atoms have moved 0.6 to 0.7 Å off their sites.", "At a charge of +6, +5, +4 and +2 at least one starting structure didn't settle, or moved atoms too far out for this cell, and is left out. At a charge of +6 the correction for the cell's size is 0.2 eV. It takes the charge as a point, and hasn't been tested here at so high a charge, so what rests on that state is less sure than usual."]}, "run_times": ["HSE06 single point, with a search for lower states, in our DFT code, 2 runs (60 atoms): 232 to 259 s each on 8 vCPUs (AMD EPYC).", "HSE06 relaxation, with a search for lower states, in our DFT code, 10 runs (60 atoms): 218 to 2,422 s each on 8 vCPUs (AMD EPYC, Intel Xeon).", "HSE06 band edges of the host in our DFT code (10 atoms): 26 s on 16 vCPUs (AMD EPYC).", "HSE06 relaxation of the host's own cell in our DFT code (10 atoms): 149 s on 8 vCPUs (Intel Xeon).", "HSE06 band edges of the host in our DFT code (10 atoms): 80 s on 8 vCPUs (Intel Xeon).", "DD-RSH-CAM single point, with a search for lower states, in our DFT code, 2 runs (60 atoms): 562 to 808 s each on 8 vCPUs (AMD EPYC, Intel Xeon).", "DD-RSH-CAM relaxation, with a search for lower states, in our DFT code, 10 runs (60 atoms): 348 to 4,253 s each on 8 vCPUs (AMD EPYC, Intel Xeon).", "DD-RSH-CAM band edges of the host in our DFT code (10 atoms): 46 s on 16 vCPUs (AMD EPYC).", "DD-RSH-CAM relaxation of the host's own cell in our DFT code (10 atoms): 126 s on 8 vCPUs (AMD EPYC).", "DD-RSH-CAM band edges of the host in our DFT code (10 atoms): 94 s on 8 vCPUs (AMD EPYC).", "HSE06 single point of a reference in our DFT code, 2 runs (2 to 32 atoms): 10 to 114 s each on 8 vCPUs (AMD EPYC).", "r²SCAN single point, with a search for lower states, in our DFT code, 3 runs (60 atoms): 38 to 53 s each on 8 vCPUs (AMD EPYC, Intel Xeon).", "r²SCAN single point of a reference in our DFT code, 2 runs (2 to 32 atoms): 9 to 12 s each on 8 vCPUs (AMD EPYC).", "G₀W₀ of the host in our DFT code (10 atoms): 34 s on 16 vCPUs (Intel Xeon).", "G₀W₀ of a doped supercell in our DFT code, 4 runs (60 atoms): 110 to 353 s each on 16 vCPUs (Intel Xeon)."]}